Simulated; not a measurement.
{"title": "HF turning OH into H₂O, with H₂O as the proton's relay, on hydroxylated hexagonal La₂O₃(0001), with 10.0 OH per nm²", "sort": "an anion's removal by an acid", "process": "chemical etching, by neutral molecules or atoms in a vacuum, with no ions, light or solvent", "equation": "*La + *OH + HF(g) + H₂O(g) → *La–F + H₂O(g) + H₂O(g)", "notation": "A star marks an atom that is bound to the rest of the solid, a dot a dangling bond, and (g) one molecule or atom in the gas.", "surface": "hydroxylated hexagonal La₂O₃(0001), with 10.0 OH per nm².", "molecules": ["HF, hydrogen fluoride", "H₂O, water"], "series": [{"series": "A molecule parts over two of the surface's atoms (the proton's relay: H₂O; the surface: hydroxylated hexagonal La₂O₃(0001), with 10.0 OH per nm²; the atoms to which its halves are drawn: La and OH)", "what_changes": "the etchant", "here": "HF"}, {"series": "A molecule parts over two of the surface's atoms (the etchant: HF; the surface: hydroxylated hexagonal La₂O₃(0001), with 10.0 OH per nm²; the atoms to which its halves are drawn: La and OH)", "what_changes": "the proton's relay", "here": "H₂O"}, {"series": "A molecule parts over two of the surface's atoms (the etchant: HF; the proton's relay: H₂O; the atoms to which its halves are drawn: a cation and OH)", "what_changes": "the surface and its site", "here": "hydroxylated hexagonal La₂O₃(0001), with 10.0 OH per nm²; La and OH"}], "method": {"slab": "The slab was cut from the bulk crystal, with 2 layers of five planes, of which the lowest is held. Water was split on it, at places that were sought with the learned potential PET-MAD and ranked in r²SCAN+rVV10. Its top layer is an oxyhydroxide, with one OH in twelve buried. Its back is bare and relaxed. For this record DFT relaxed all but the 45 held atoms of the slab's 108 (La₃₆H₁₂O₆₀), in a periodic cell of 11.79 by 11.79 Å at 120° (1.20 nm²) that is 27.5 Å high. The cell's sides and the held atoms' places were set beforehand, with our DFT code, another plane-wave PAW code.", "dft": "Plane-wave PAW DFT in VASP 6.6.1, with a cutoff of 500 eV, the Γ point alone, Gaussian smearing of 0.01 eV and a dipole correction. Each gas is one molecule in a box, at the same cutoff. The PAW datasets are VASP's F_GW_new, H_GW, La_GW and O_GW_new, whose projectors are applied in real space on slabs. Structures were converged on r²SCAN+rVV10's own forces, to 0.03 eV/Å unless a doubt says otherwise, by our optimiser, in which a learned potential only chooses the next point. Each energy is then a single point from a fresh start, with its total moment held at a whole number. Where a closed shell on a slab had orbitals that polarise easily, or a narrow gap, a start with opposed moments was tried too, and a triplet if that won, if the gap was narrow or, in r²SCAN+rVV10, if one atom had filled and empty levels close together. A molecule with a small gap was tried at other total moments. Other methods began from r²SCAN+rVV10's moments, and on a slab kept an open shell's total. The lowest state is given, and that search can miss a lower one. The values in HSE06-D3(BJ), rev-vdW-DF2 and RPBE are such single points on r²SCAN+rVV10's structures, and not those methods' own minima or saddles. RPBE has no dispersion term, so can put a state that dispersion binds, as it does a large adsorbed molecule, far too high. Short launches in RPBE start each run, seed its spins, and print the charges of r²SCAN+rVV10's orbitals, which they then hold still. Their energies and forces, of which VASP can warn, aren't used. HSE06's exact exchange is on VASP's coarser grid (PRECFOCK = Fast), which by an estimate puts about 1% of such cases off by 0.02 to 0.05 eV, or over 10% of a small value.", "search": "Paths were searched with the potential PET-MAD (PET-MAD-S 1.6, learned from r²SCAN without spin), with D3(BJ) added. From 16 choices of reacting atoms it relaxed 179 poses with the bonds half made, tried to climb from 27 of them to saddles, and drove the bonds from 16 other starts, and found 12 paths, repeats included. 3 of the lowest paths were then tried in DFT. The record gives one that runs downhill from the gas if there is one, and otherwise the lowest, preferring those without side reactions. Each saddle has a negative curvature in DFT, and was followed down on both sides. A lower path, or another reaction altogether, may exist. Any barrier between the gas and the path's start wasn't searched for in DFT. Beside those counts, a second search from 40 new starts, with another learned potential, offered DFT two further paths. The path that is given came from it. The lowest product was also sought by a second search, from new starts.", "zero_point_terms": "They are harmonic, from the vibrations of 17 atoms at and around the reacting bonds, with all the others held. DFT's are from central differences of 0.03 Å, which soften the turning of an X–H, so that a free H₂'s or HF's reads up to about 200i cm⁻¹. "}, "known_errors": ["This sort of step hasn't been checked against measurements. Where 17 saddles from the same search were set against experiments, mostly for small molecules on silicon and metals, r²SCAN+rVV10's energy from the gas was off by 0.38 eV on average (70% of their mean size), and too low in 16. These checks, and any counts of repeated searches, are from calculations in our DFT code, another code. The quickest 26 of 28 steps that were searched afresh in both codes had the same sort of outcome, though in one a search found only a part of the path. Their r²SCAN+rVV10 barriers and other energies differed by a mean 0.018 eV (under 2%), and by at most 0.05 eV but for two reaction energies (0.13 and 0.28 eV), whose searches probably found different products. The other 2 weren't compared.", "In a random 44 steps with a whole barrier, a harder search from another seed moved that by a mean 0.04 eV (3%), and lowered no highest saddle by over 0.05 eV, but in two it found only a barrier 0.3 or 0.5 eV (5 or 48%) higher. Of eight with a partial or stray path, it lowered one by 1.05 eV (75% of those barriers' mean). Of 11 with no barrier, it gave a saddle in one. ", "Energies are electronic ones, extrapolated to no smearing, with no zero-point, thermal or entropy terms and no spin–orbit coupling. They hold for this slab and coverage, and the slab's size wasn't varied for this case."], "doubts": ["The ending has many forms. This is the lowest that a search found in this cell, and an adsorbate may bring about a lower one.", "Some of these results are doubtful; see the notes after them."], "reacting_bonds": {"mechanism_searched": "The molecule's F goes to La. Its H goes to OH, which leaves as H₂O. The proton goes by way of H₂O, which takes it and gives up one of its own.", "site_and_mechanism": "over two bonded atoms", "bonds_to_form": ["La76–F109", "O111–H110", "O88–H112"], "bonds_to_break": ["F109–H110", "O111–H112"], "bonds_free_to_break_or_stay": ["O88–La74", "O88–La76", "O88–La80"]}, "outcome": "One saddle was found on the path. The step's largest rise is from the path's start to the products apart.", "values": [{"quantity": "barrier, for a later part of the step", "definition": "The energy of the saddle less that of the path's start.", "eV": {"r²SCAN+rVV10": 0.26, "HSE06-D3(BJ)": 0.3, "rev-vdW-DF2": 0.26, "RPBE": 0.27}, "agreement": "The slab's 3 methods with dispersion span 0.04 eV, or 15% of r²SCAN+rVV10's value.", "zero_point_term_to_add_eV": {"r²SCAN+rVV10": 0.0}}, {"quantity": "saddle's energy from the gas, for a later part of the step", "definition": "The energy of the saddle less that of the reactants apart. It's negative where the saddle lies below the gas's level.", "eV": {"r²SCAN+rVV10": -2.07, "HSE06-D3(BJ)": -1.98, "rev-vdW-DF2": -1.9, "RPBE": -1.19}, "agreement": "The slab's 3 methods with dispersion agree on the sign, and span 0.17 eV, or 8% of r²SCAN+rVV10's value. RPBE, without dispersion, has the same sign as r²SCAN+rVV10.", "zero_point_term_to_add_eV": {"r²SCAN+rVV10": 0.27}}, {"quantity": "reverse barrier, for a part of the step", "definition": "The energy of the saddle less that of the path's end.", "eV": {"r²SCAN+rVV10": 0.07, "HSE06-D3(BJ)": 0.02, "rev-vdW-DF2": 0.05, "RPBE": 0.0}, "agreement": "The slab's 3 methods with dispersion span 0.05 eV.", "zero_point_term_to_add_eV": {"r²SCAN+rVV10": 0.0}}, {"quantity": "largest rise", "definition": "Each method's own largest rise from one state to a later one, between the reactants and the products, among the states that it calculated. In r²SCAN+rVV10 it's from the path's start to the products apart. In r²SCAN+rVV10 its surface after the step lies 0.70 eV above the lowest product found, so a better way to the gas may need up to that much less.", "eV": {"r²SCAN+rVV10": 2.12, "HSE06-D3(BJ)": 2.06, "rev-vdW-DF2": 1.97, "RPBE": 1.23}, "agreement": "The slab's 3 methods with dispersion span 0.15 eV, or 7% of r²SCAN+rVV10's value.", "zero_point_term_to_add_eV": {"r²SCAN+rVV10": -0.21}}, {"quantity": "adsorption energy", "definition": "The energy of the adsorbed complex less that of the reactants apart. It's negative where the gas binds, before it reacts. Only places near the reacting sites were searched.", "eV": {"r²SCAN+rVV10": -1.67, "HSE06-D3(BJ)": -1.55, "rev-vdW-DF2": -1.54, "RPBE": -0.84}, "agreement": "The slab's 3 methods with dispersion agree on the sign, and span 0.13 eV, or 8% of r²SCAN+rVV10's value. RPBE, without dispersion, has the same sign as r²SCAN+rVV10.", "zero_point_term_to_add_eV": {"r²SCAN+rVV10": 0.23}}, {"quantity": "reaction energy", "definition": "The energy of the products apart less that of the reactants apart. It's negative where the step releases energy. The surface after was relaxed from this path's end, and may not be in its lowest form.", "eV": {"r²SCAN+rVV10": -0.21, "HSE06-D3(BJ)": -0.22, "rev-vdW-DF2": -0.18, "RPBE": -0.24}, "agreement": "The slab's 3 methods with dispersion agree on the sign, and span 0.04 eV, or 19% of r²SCAN+rVV10's value. RPBE, without dispersion, has the same sign as r²SCAN+rVV10.", "zero_point_term_to_add_eV": {"r²SCAN+rVV10": 0.06}}, {"quantity": "reaction energy to the lowest product found", "definition": "The same equation's energy, to the lowest product of a separate search over sites and conformers, which a learned potential proposed and DFT relaxed. No path to that product was calculated. This case's series take this value. Its route or site: over two bonded atoms. In it La74 is bonded to O64, O84, F109, O68, O100, O88, O86 and O72; La78 is bonded to F109, O84, O87, O90, O66, O101, O69 and O72; F109 is bonded to La74 and La78.", "eV": {"r²SCAN+rVV10": -0.91, "HSE06-D3(BJ)": -0.87, "rev-vdW-DF2": -0.87, "RPBE": -1.0}, "agreement": "The slab's 3 methods with dispersion agree on the sign, and span 0.04 eV, or 4% of r²SCAN+rVV10's value. RPBE, without dispersion, has the same sign as r²SCAN+rVV10."}, {"quantity": "reaction energy before anything leaves", "definition": "The energy of the path's end less that of the reactants apart.", "eV": {"r²SCAN+rVV10": -2.14, "HSE06-D3(BJ)": -2.0, "rev-vdW-DF2": -1.94, "RPBE": -1.2}, "agreement": "The slab's 3 methods with dispersion agree on the sign, and span 0.20 eV, or 9% of r²SCAN+rVV10's value. RPBE, without dispersion, has the same sign as r²SCAN+rVV10.", "zero_point_term_to_add_eV": {"r²SCAN+rVV10": 0.26}}, {"quantity": "desorption energy of what leaves", "definition": "The energy of the products apart less that of the path's end. It includes the surface's relaxation afterwards, and no barrier to it was searched for. In r²SCAN+rVV10 its surface after the step lies 0.70 eV above the lowest product found, so a better way to the gas may need up to that much less.", "eV": {"r²SCAN+rVV10": 1.93, "HSE06-D3(BJ)": 1.78, "rev-vdW-DF2": 1.76, "RPBE": 0.96}, "agreement": "The slab's 3 methods with dispersion agree on the sign, and span 0.17 eV, or 9% of r²SCAN+rVV10's value. RPBE, without dispersion, has the same sign as r²SCAN+rVV10.", "zero_point_term_to_add_eV": {"r²SCAN+rVV10": -0.21}}], "notes": ["In the potential, 9 of the 12 paths that were found reached the product with no saddle.", "No rate is given, since the barrier or the vibrations that were calculated don't support one."], "states": {"about": "All of these are r²SCAN+rVV10's, unless a key names another method. An atom's number is its place in the cell, and a bonded neighbour is any atom within about 1.3 times the sum of the covalent radii, which at a saddle can be a mere contact. Energies count from the surface before the step, with any arriving gas far away. An imaginary wavenumber is from DFT's curvature along a direction that the optimiser's model gave, so its size is roughly a lower limit. Stiff vibrations are the harmonic ones above 1300 cm⁻¹, of the atoms around the reacting bonds alone. A slab's gap and edges are those of the whole thin slab at its k-points, surface states and underside included, so they aren't the material's own. Where a molecule has no bound empty level, its LUMO is a state of its box. The dipole is the whole cell's, and is positive where its positive end is on top. Bader's charges are from VASP's smooth valence density, in basins that critic2 found, and in tests lay up to 0.23 e from those of our DFT code (about 6% of Si's, and 10% of H's). ", "in_order": [{"state": "the surface before the step", "is": "a minimum", "lengths_Å": {"O88–La74": 2.71, "O88–La76": 2.51, "O88–La80": 2.72}, "stiff_vibrations_per_cm": [3794, 3826, 3827], "bonded_neighbours_Å": {"La74": "8 O at 2.35 to 2.89", "La76": "O85 2.31, O64 2.34, O82 2.42, O91 2.47, O102 2.48, O88 2.51", "La80": "8 O at 2.32 to 2.79", "O88": "H97 0.96, La76 2.51, La74 2.71, La80 2.72"}, "bader_charges_e": {"La74": 2.15, "La76": 2.18, "La80": 2.14, "O88": -1.38}, "gap_eV": {"r²SCAN+rVV10": 3.76, "HSE06-D3(BJ)": 4.35}, "band_edges_from_the_vacuum_eV": {"r²SCAN+rVV10": {"highest_filled": -4.61, "lowest_empty": -0.85}, "HSE06-D3(BJ)": {"highest_filled": -5.24, "lowest_empty": -0.89}}, "dipole_e_Å": 0.69}, {"state": "the first arriving gas", "is": "a molecule of HF", "lengths_Å": {"F109–H110": 0.92}, "stiff_vibrations_per_cm": [4055], "bonded_neighbours_Å": {"F109": "H110 0.92", "H110": "F109 0.92"}, "bader_charges_e": {"F109": -0.77, "H110": 0.77}, "homo_lumo_gap_eV": {"r²SCAN+rVV10": 9.72, "HSE06-D3(BJ)": 10.73}}, {"state": "the second arriving gas", "is": "a molecule of H₂O", "lengths_Å": {"O111–H112": 0.96}, "stiff_vibrations_per_cm": [1629, 3778, 3882], "bonded_neighbours_Å": {"O111": "H112 0.96, H113 0.96", "H112": "O111 0.96"}, "bader_charges_e": {"O111": -1.25, "H112": 0.62}, "homo_lumo_gap_eV": {"r²SCAN+rVV10": 7.19, "HSE06-D3(BJ)": 7.95}}, {"state": "the adsorbed complex", "is": "a minimum off the path, the lowest that was found with the gas whole, which may lie at another site", "energy_eV": -1.67, "lengths_Å": {"O111–H110": 1.47, "F109–H110": 0.99, "O111–H112": 1.03, "O111–La79": 2.79, "H112–O90": 1.51}, "stiff_vibrations_per_cm": [1692, 2474, 2807, 3314, 3734, 3754, 3803], "bonded_neighbours_Å": {"La79": "O83 2.34, O70 2.36, O64 2.48, O100 2.55, O87 2.56, O91 2.61, O111 2.79", "O90": "H99 0.96, La78 2.51, La73 2.54", "F109": "H110 0.99", "H110": "F109 0.99", "O111": "H113 0.99, H112 1.03, La79 2.79", "H112": "O111 1.03"}, "bader_charges_e": {"La79": 2.15, "O90": -1.34, "F109": -0.83, "H110": 0.77, "O111": -1.38, "H112": 0.67, "sum over the atoms from the gas": -0.09}, "gap_eV": {"r²SCAN+rVV10": 4.14, "HSE06-D3(BJ)": 4.84}, "dipole_e_Å": 0.2, "other_bonds_since_the_reactants": "La79–O111 formed, and La74–O86, La80–O92 and La81–O90 parted"}, {"state": "the path's start", "is": "a minimum", "energy_eV": -2.33, "lengths_Å": {"La76–F109": 4.58, "O111–H110": 1.0, "O88–H112": 0.98, "F109–H110": 1.56, "O111–H112": 1.78, "O88–La74": 2.76, "O88–La76": 3.02, "O88–La80": 3.41}, "stiff_vibrations_per_cm": [1630, 1671, 3014, 3133, 3386, 3715, 3829, 3849], "bonded_neighbours_Å": {"La74": "8 O at 2.35 to 2.93", "La76": "O85 2.31, O82 2.33, O64 2.33, O91 2.39, O102 2.51, O88 3.02", "La80": "O85 2.30, O84 2.36, O101 2.50, O69 2.57, O89 2.58, O71 2.60, O92 2.72", "O88": "H112 0.98, H97 1.00, La74 2.76, La76 3.02", "F109": "La79 2.42", "H110": "O111 1.00", "O111": "H113 0.96, H110 1.00", "H112": "O88 0.98"}, "bader_charges_e": {"La74": 2.14, "La76": 2.15, "La80": 2.12, "O88": -1.39, "F109": -0.82, "H110": 0.69, "O111": -1.34, "H112": 0.68, "sum over the atoms from the gas": -0.15}, "gap_eV": {"r²SCAN+rVV10": 3.95, "HSE06-D3(BJ)": 4.59}, "dipole_e_Å": 0.54, "other_bonds_since_the_reactants": "La79–F109 formed"}, {"state": "the saddle", "is": "a saddle", "energy_eV": -2.07, "lengths_Å": {"La76–F109": 3.2, "O111–H110": 1.01, "O88–H112": 0.99, "F109–H110": 1.51, "O111–H112": 1.74, "O88–La74": 2.78, "O88–La76": 3.07, "O88–La80": 3.32}, "angles_deg": {"H110–F109–La76": 106, "O88–La76–F109": 67, "F109–H110–O111": 169, "H112–O111–H110": 93, "O111–H112–O88": 161, "La74–O88–H112": 106, "La76–O88–H112": 109, "La80–O88–H112": 160}, "stiff_vibrations_per_cm": [1640, 1688, 2979, 3055, 3347, 3721, 3799, 3844], "bonded_neighbours_Å": {"La74": "8 O at 2.35 to 2.84", "La76": "O82 2.33, O85 2.33, O64 2.35, O91 2.48, O102 2.54", "La80": "O85 2.33, O84 2.34, O101 2.52, O71 2.54, O89 2.58, O69 2.60, O92 2.72", "O88": "H112 0.99, H97 1.00, La74 2.78", "F109": "La79 2.39", "H110": "O111 1.01", "O111": "H113 0.96, H110 1.01", "H112": "O88 0.99"}, "bader_charges_e": {"La74": 2.15, "La76": 2.15, "La80": 2.12, "O88": -1.39, "F109": -0.82, "H110": 0.69, "O111": -1.34, "H112": 0.67}, "gap_eV": {"r²SCAN+rVV10": 3.99, "HSE06-D3(BJ)": 4.58}, "dipole_e_Å": 0.58, "other_bonds_since_the_reactants": "La79–F109 formed, and La79–O91 parted"}, {"state": "the path's end", "is": "a minimum", "energy_eV": -2.14, "lengths_Å": {"La76–F109": 2.61, "O111–H110": 1.0, "O88–H112": 0.98, "F109–H110": 1.54, "O111–H112": 1.79, "O88–La74": 2.77, "O88–La76": 3.12, "O88–La80": 3.26}, "stiff_vibrations_per_cm": [1629, 1688, 3013, 3074, 3435, 3777, 3792, 3843], "bonded_neighbours_Å": {"La74": "8 O at 2.35 to 2.80", "La76": "O82 2.34, O85 2.36, O64 2.37, O102 2.54, O91 2.56, F109 2.61", "La80": "O85 2.33, O84 2.33, O71 2.53, O101 2.54, O89 2.58, O69 2.62, O92 2.72", "O88": "H112 0.98, H97 1.00, La74 2.77", "F109": "La79 2.45, La76 2.61", "H110": "O111 1.00", "O111": "H113 0.96, H110 1.00", "H112": "O88 0.98"}, "bader_charges_e": {"La74": 2.15, "La76": 2.17, "La80": 2.12, "O88": -1.38, "F109": -0.82, "H110": 0.68, "O111": -1.32, "H112": 0.67}, "gap_eV": {"r²SCAN+rVV10": 3.92, "HSE06-D3(BJ)": 4.48}, "dipole_e_Å": 0.64, "other_bonds_since_the_reactants": "La79–F109 formed, and La79–O91 parted"}, {"state": "the surface after the step", "is": "a minimum", "lengths_Å": {"La76–F109": 2.49}, "stiff_vibrations_per_cm": [3774, 3783], "bonded_neighbours_Å": {"La74": "O64 2.34, O84 2.35, O93 2.48, O68 2.50, O100 2.62, O72 2.64, O86 2.74", "La76": "O82 2.33, O85 2.37, O64 2.39, O102 2.54, O91 2.55, O70 3.00, F109 2.49", "La80": "O84 2.33, O85 2.33, O101 2.48, O71 2.55, O89 2.60, O69 2.64, O92 2.71", "F109": "La79 2.39, La76 2.49"}, "bader_charges_e": {"La74": 2.13, "La76": 2.15, "La80": 2.11, "F109": -0.82}, "gap_eV": {"r²SCAN+rVV10": 4.04, "HSE06-D3(BJ)": 4.78}, "band_edges_from_the_vacuum_eV": {"r²SCAN+rVV10": {"highest_filled": -5.09, "lowest_empty": -1.05}, "HSE06-D3(BJ)": {"highest_filled": -5.73, "lowest_empty": -0.94}}, "dipole_e_Å": 0.35, "other_bonds_since_the_reactants": "La79–F109 formed, and La79–O91 parted"}, {"state": "the first leaving gas", "is": "a molecule of H₂O", "lengths_Å": {"O88–H112": 0.96}, "stiff_vibrations_per_cm": [1636, 3781, 3884], "bonded_neighbours_Å": {"O88": "H112 0.96, H97 0.96", "H112": "O88 0.96"}, "bader_charges_e": {"O88": -1.23, "H112": 0.62}, "homo_lumo_gap_eV": {"r²SCAN+rVV10": 7.2, "HSE06-D3(BJ)": 7.96}}, {"state": "the second leaving gas", "is": "a molecule of H₂O", "lengths_Å": {"O111–H110": 0.96}, "stiff_vibrations_per_cm": [1636, 3781, 3885], "bonded_neighbours_Å": {"H110": "O111 0.96", "O111": "H110 0.96, H113 0.96"}, "bader_charges_e": {"H110": 0.61, "O111": -1.23}, "homo_lumo_gap_eV": {"r²SCAN+rVV10": 7.2, "HSE06-D3(BJ)": 7.95}}]}, "structures": {"about": "Positions in Å of the reacting groups and the atoms that hold them, with the vacuum along +z. The minima and saddles are r²SCAN+rVV10's. The slab is periodic in its plane, so two bonded atoms may be printed a cell apart.", "the path's start": "O64 1.78 5.81 15.22; La74 2.21 8.05 15.78; La76 -0.01 4.52 15.98; La79 3.69 4.54 16.07; La80 -2.14 8.08 15.74; O82 -0.18 2.32 15.25; O85 -1.66 5.91 15.17; O88 0.47 6.99 17.65; O91 1.58 3.32 17.31; H97 -0.04 7.81 17.88; O102 -1.94 3.67 17.34; F109 3.82 4.26 18.47; H110 2.84 5.26 19.15; O111 2.22 5.97 19.50; H112 0.99 6.69 18.43; H113 2.03 5.73 20.41", "the saddle": "O64 1.80 5.82 15.23; La74 2.24 8.06 15.80; La76 0.12 4.47 16.17; La79 3.75 4.55 15.93; La80 -2.08 8.02 15.71; O82 -0.25 2.41 15.13; O85 -1.55 5.80 15.23; O88 0.44 7.12 17.69; O91 0.99 2.57 17.51; H97 -0.10 7.95 17.84; O102 -1.95 3.65 17.37; F109 2.69 4.52 18.08; H110 2.46 5.65 19.06; O111 2.28 6.50 19.56; H112 0.96 6.96 18.51; H113 2.15 6.26 20.48", "the path's end": "O64 1.77 5.85 15.18; La74 2.23 8.07 15.80; La76 0.16 4.45 16.20; La79 3.73 4.57 15.89; La80 -2.07 8.02 15.71; O82 -0.25 2.43 15.10; O85 -1.53 5.79 15.24; O88 0.40 7.19 17.68; O91 0.78 2.37 17.55; H97 -0.13 8.03 17.84; O102 -1.95 3.65 17.38; F109 2.21 4.62 17.81; H110 2.29 5.66 18.94; O111 2.28 6.47 19.52; H112 0.91 7.02 18.50; H113 2.17 6.16 20.42"}, "notes_on_the_results": {"doubts": ["At the path's start F109–H110 and O111–H112 parted already. No saddle was located for that, and one may lie higher.", "Another proposed path, which might be lower, came to nothing in DFT. The path has a hump, at which no saddle was found."]}, "run_times": ["search for the step's paths with the learned potential PET-MAD and D3(BJ) (113 atoms): 4,655 s on 16 vCPUs (AMD EPYC).", "starts for a second search with the learned potential PET-MAD and D3(BJ) (113 atoms): 358 s on 8 vCPUs (AMD EPYC).", "searches for saddles and their ends with a learned potential, and not DFT (113 atoms): 122 s on one shared H100.", "single points on a second search's paths with the learned potential PET-MAD and D3(BJ) (113 atoms): 273 s on 4 vCPUs (AMD EPYC).", "r²SCAN+rVV10 relaxation in VASP, with the learned potential PET-MAD choosing the steps, 15 runs (107 to 113 atoms): 716 to 10,209 s each on 32 vCPUs (AMD EPYC, Intel Xeon).", "r²SCAN+rVV10 single point in VASP, after a rough start in RPBE, 16 runs (107 to 113 atoms): 593 to 1,575 s each on 32 vCPUs (AMD EPYC, Intel Xeon).", "r²SCAN+rVV10 relaxation of a molecule in VASP, with the learned potential PET-MAD choosing the steps, 4 runs (2 to 3 atoms): 79 to 120 s each on 8 vCPUs (AMD EPYC).", "r²SCAN+rVV10 single point of a molecule in VASP, after a rough start in RPBE, 4 runs (2 to 3 atoms): 91 to 107 s each on 8 vCPUs (AMD EPYC).", "r²SCAN+rVV10 search for saddles and their ends in VASP, with the learned potential PET-MAD choosing the steps (113 atoms): 80,672 s on 32 vCPUs (AMD EPYC).", "search for the lowest product with the learned potential PET-MAD and D3(BJ), 2 runs (110 to 113 atoms): 193 to 243 s each on 16 vCPUs (AMD EPYC, Intel Xeon).", "first guesses at the step's saddles with the learned potential PET-MAD and D3(BJ) (110 atoms): 420 s on 16 vCPUs (AMD EPYC).", "relaxations with a learned potential, and not DFT (107 atoms): 27 s on one shared H100.", "checks of the proposed structures with the learned potential PET-MAD and D3(BJ) (110 atoms): 48 s on 8 vCPUs (AMD EPYC).", "relaxations with the learned potential PET-MAD and D3(BJ) (107 atoms): 60 s on 8 vCPUs (AMD EPYC).", "rev-vdW-DF2 single point in VASP, after a rough start in RPBE, 7 runs (107 to 113 atoms): 603 to 1,682 s each on 16 vCPUs (AMD EPYC, Intel Xeon).", "RPBE single point in VASP, after a rough start in RPBE, 7 runs (107 to 113 atoms): 529 to 950 s each on 16 vCPUs (AMD EPYC, Intel Xeon).", "HSE06-D3(BJ) single point in VASP, after a rough start in RPBE, 7 runs (107 to 113 atoms): 1,381 to 7,549 s each on 32 vCPUs (AMD EPYC, Intel Xeon).", "rev-vdW-DF2 single point of a molecule in VASP, after a rough start in RPBE, 4 runs (2 to 3 atoms): 28 to 38 s each on 8 vCPUs (AMD EPYC, Intel Xeon).", "RPBE single point of a molecule in VASP, after a rough start in RPBE, 4 runs (2 to 3 atoms): 15 to 20 s each on 8 vCPUs (AMD EPYC, Intel Xeon).", "HSE06-D3(BJ) single point of a molecule in VASP, after a rough start in RPBE, 4 runs (2 to 3 atoms): 24 to 30 s each on 8 vCPUs (AMD EPYC, Intel Xeon).", "r²SCAN+rVV10 force constants by finite differences in VASP, 6 runs (107 to 113 atoms): 8,770 to 24,800 s each on 32 vCPUs (AMD EPYC, Intel Xeon).", "r²SCAN+rVV10 force constants by finite differences in VASP, 4 runs (2 to 3 atoms): 263 to 425 s each on 8 vCPUs (AMD EPYC, Intel Xeon)."]}